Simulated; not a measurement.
{"formula": "InBr", "space_group": "Cmcm", "property": "relaxed structure and ground state", "method": {"name": "vdW-DF3-opt2", "program": "VASP 6.6.1", "in_general": "The crystal is relaxed with density functional theory in VASP, a plane-wave PAW code, using vdW-DF3-opt2, a nonlocal van der Waals functional, with spin. DFT starts from a learned potential's guess (PET-MAD or PET-OMat) where that lies near the starting structure, and from the starting structure too where the guess goes far. A few collinear magnetic orders are tried wherever a moment survives, and the relaxation keeps the starting symmetry unless such an order lowers it. All this is at 0 K, for perfectly ordered crystals, without zero-point energy, spin–orbit coupling or a Hubbard U. VASP gives the energies, forces and stresses, and our own optimiser moves the atoms and the cell, with the stress corrected for the finite cutoff."}, "values": {"volume_Å3_per_atom": 31.71, "density_g_per_cm3": 5.1, "formation_energy_eV_per_atom": -0.7, "band_gap_eV": 1.02, "least_direct_gap_eV": 1.2, "magnetic_order": "none"}, "structure": {"cell": {"a": 4.488, "b": 12.277, "c": 4.604}, "sites": [["In", "4c", 0, 0.106, 0.25], ["Br", "4c", 0, 0.3523, 0.25]], "relaxed_in": "vdW-DF3-opt2", "starting_structure": "a measured one from the Crystallography Open Database", "before_relaxation": {"space_group": "Cmcm", "cell": {"a": 4.46, "b": 12.39, "c": 4.73}, "sites": [["In", "4c", 0, 0.114, 0.25], ["Br", "4c", 0, 0.34, 0.25]]}}, "measured": ["Measured at an unlisted temperature: a = 4.460 Å, b = 12.390 Å and c = 4.730 Å (Wyckoff, Crystal Structures, volume 1, 1963; COD 9008982). The relaxed volume is 3.0% smaller. In the measured cell, the relaxed fractional coordinates put every atom within 0.16 Å of its measured place."], "notes_on_the_results": {"notes": ["Relaxed InBr: space group Cmcm, 4 atoms in the primitive cell, 31.71 Å³ per atom, 5.10 g/cm³", "Neighbours: In has 5 Br (1 at 3.02 and 4 at 3.26 Å) and 2 In at 3.48 Å [2 more Br at 3.84 Å]. Br has 5 In (1 at 3.02 and 4 at 3.26 Å).", "Formation energy: −0.700 eV per atom, from tetragonal In (space group I4/mmm) and solid Br₂ (space group Cmce).", "Magnetism: no moments survive from a start with parallel spins.", "Band gap (vdW-DF3-opt2): 1.02 eV, indirect, from a point near k = (0.54, 0, 0) to a point near k = (0, 1, 0.35). The least direct gap is 1.20 eV, at a point near k = (0, 1, 0.34). Here k is in the reciprocal axes of the conventional cell."]}, "run_times": {"this_calculation": ["VASP, vdW-DF3-opt2 single point (4 atoms, 36 k-points, spin-polarised, light settings): 22 s on 16 vCPUs (Intel Xeon).", "The learned potential PET-OMat, finite-difference Hessian to precondition DFT's relaxation, 2 runs (4 atoms): 7 to 8 s each on 4 vCPUs (Intel Xeon).", "VASP, vdW-DF3-opt2 relaxation, 2 runs (4 atoms, 4 steps): 61 s (36 k-points) and 1.7 min (160 k-points) on 16 vCPUs (AMD EPYC).", "VASP, vdW-DF3-opt2 single point with band energies (4 atoms, 72 k-points, bands at 152 k-points): 58 s on 16 vCPUs (AMD EPYC).", "Together these used 66 vCPU-minutes."]}}